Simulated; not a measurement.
{"formula": "ScSi", "space_group": "Cmcm", "property": "vacancy", "of": {"defect": "Sc vacancy", "charge": 0}, "method": {"name": "r²SCAN supercell, relaxed in a fixed cell", "program": "dft", "known_error": "In 25 pure metals the vacancy's energy was 0.3 eV from the measured one on average and up to 1.1 eV off; no alloy or metallic compound was checked, and of magnetic compounds only two oxides, whose O vacancies were 0.3 and 0.9 eV too high."}, "notes": ["It is in a supercell of 48 atoms that repeats every 9.9 Å.", "In the compound the chemical potential of Sc is at most its element's, and wherever it is lower, the vacancy costs less by as much."], "structure": {"cell": {"a": 3.992, "b": 9.892, "c": 3.663}, "sites": [["Sc", "4c", 0, 0.139, 0.25], ["Si", "4c", 0, 0.4193, 0.25]], "relaxed_in": "r²SCAN", "starting_structure": "a calculated one from the Materials Project"}, "values": {"formation_energy_with_its_atom_put_in_its_element_eV": 3.38, "the_same_with_no_atom_moved_eV": 3.47, "element_as": "hcp Sc (space group P6_3/mmc, ferromagnetic in r²SCAN, unlike the real metal; the moments lower it by about 40 meV per atom)", "change_of_net_moment_muB": 0.0}, "ground_state": {"method": "r²SCAN", "program": "dft", "energy_above_hull_meV_per_atom": 0, "magnetic_order": "none"}, "notes_on_the_results": {"notes": ["Relaxing moves the nearest atoms: 7 Si by 0.02 Å inwards on average; 2 Sc by 0.03 Å inwards on average.", "A learned potential (PET-OMat) gave DFT its first guess, and found no other low minimum by pushing the atoms around this vacancy."]}, "run_times": {"this_property": ["The learned potential PET-OMat, relaxations of a supercell with a vacancy (47 atoms, 1 defect position): 16 s on 16 vCPUs (Intel Xeon).", "r²SCAN relaxation in a fixed cell, 2 runs (3×3×3 k-mesh): 1.8 min (48 atoms, 3 steps) and 1.9 min (47 atoms, 4 steps) on 16 vCPUs.", "r²SCAN single point, 5 runs: from 17 s (4 atoms, 1,920 k-points) to 2.1 min (47 atoms, 3×3×3 k-mesh, spin-polarised) on 16 vCPUs, summing to 5.4 min.", "r²SCAN single point (4 atoms, 324 k-points): 3 s on 4 vCPUs (AMD EPYC).", "Together these used 2.5 vCPU-hours.", "Its runs, timed or not, include those on the perfect crystal, but not any shared ones behind its element's energy."]}}